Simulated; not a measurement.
{"formula": "Mg2Pt3Au3", "space_group": "Pmmm", "property": "electric field gradients and quadrupole couplings", "method": {"name": "r²SCAN", "program": "dft", "known_error": "These runs use's own PAW data, which differ from the ground state's."}, "notes": ["The gradients are for atoms at rest. Vzz is the tensor's principal value of largest size. A coupling is the size of eQVzz/h, for the isotope's tabulated quadrupole moment Q (Stone, IAEA, INDC(NDS)-0833, 2021). A site's number counts its element's sites in the structure's order.", "Spin–orbit coupling is left out, which can move the gradients at and beside Pt and Au. In our tests it moved some heavy elements' by next to nothing, and Bi's in Bi₂Se₃ by over half."], "caution": "Some of these results are doubtful; see the notes after them.", "structure": {"cell": {"a": 3.988, "b": 4.009, "c": 8.046}, "sites": [["Mg", "2q", 0, 0, 0.2411], ["Pt", "1b", 0.5, 0, 0], ["Pt", "2t", 0.5, 0.5, 0.2481], ["Au", "1d", 0.5, 0, 0.5], ["Au", "1e", 0, 0.5, 0], ["Au", "1g", 0, 0.5, 0.5]], "relaxed_in": "r²SCAN", "starting_structure": "a calculated one from the Alexandria database"}, "values": {"sites": {"Mg": {"Vzz_1e21_V_per_m2": 0.49, "asymmetry": 0.87, "isotope": "25Mg", "quadrupole_coupling_size_MHz": 2.36, "highest_NQR_line_MHz": 0.637}, "Pt1": {"Vzz_1e21_V_per_m2": -7.89, "asymmetry": 0.85}, "Pt2": {"Vzz_1e21_V_per_m2": -8.91, "asymmetry": 0.2}, "Au1": {"Vzz_1e21_V_per_m2": 15.3, "asymmetry": 0.7, "Vzz_axis": "along a", "isotope": "197Au", "quadrupole_coupling_size_MHz": 202, "highest_NQR_line_MHz": 109}, "Au2": {"Vzz_1e21_V_per_m2": -12.8, "asymmetry": 0.02, "Vzz_axis": "along a", "isotope": "197Au", "quadrupole_coupling_size_MHz": 170, "highest_NQR_line_MHz": 84.9}, "Au3": {"Vzz_1e21_V_per_m2": 15.7, "asymmetry": 0.62, "Vzz_axis": "along b", "isotope": "197Au", "quadrupole_coupling_size_MHz": 207, "highest_NQR_line_MHz": 110}}}, "ground_state": {"method": "r²SCAN", "program": "dft", "energy_above_hull_meV_per_atom": 5, "magnetic_order": "none"}, "notes_on_the_results": {"notes": ["By Löwdin's projections in the DFT code, Au1's d orbitals hold 9.74 electrons, and dxy + dx²−y² − (dxz + dyz)/2 − dz² is −0.04, with z along the axis of Vzz; Au2's d orbitals hold 9.72 electrons, and dxy + dx²−y² − (dxz + dyz)/2 − dz² is +0.05, with z along the axis of Vzz; Au3's d orbitals hold 9.75 electrons, and dxy + dx²−y² − (dxz + dyz)/2 − dz² is −0.02, with z along the axis of Vzz. These counts move charge from anions to cations, so they compare only between sites with like neighbours, and to about 0.03 electron. A positive imbalance makes Vzz more positive, but uneven p orbitals, which aren't counted, often outweigh it.", "The gradient at Pt1 and Pt2 is what is left of large parts that cancel.", "The gradient at Au1, Au2 and Au3 is less sure than the known error says. Those of linear gold(I) were 11 to 38% too small, and those of square-planar gold(III) up to 1.9 mm/s off, most of all where the measured one is near zero.", "At Mg, Pt1 and Pt2, a coarser mesh of k-points may change the gradient by up to a quarter, or by 0.04 × 10²¹ V/m² where it is small.", "We haven't compared a gradient at Pt1 and Pt2 with measurement, so the known error doesn't cover it.", "Where the asymmetry is near 1, Vzz's sign and axis say little."]}, "run_times": {"this_property": ["r²SCAN single point with electric field gradients (8 atoms, 3,072 k-points): 2.4 min on 4 vCPUs (Intel Xeon).", "r²SCAN single point with electric field gradients on a coarser k-mesh as a check (8 atoms, 1,452 k-points): 2.2 min on 4 vCPUs (Intel Xeon).", "r²SCAN single point (8 atoms, 648 k-points): 34 s on 4 vCPUs (AMD EPYC).", "Together these used 20 vCPU-minutes."]}}